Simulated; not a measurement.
{"formula": "SrCo2Si", "space_group": "P6_3/mmc", "property": "altermagnetism and spin splitting", "method": {"name": "r²SCAN", "program": "dft", "known_error": "Its classing of a given order agreed with a second analysis for all 137 antiferromagnets in our tests, and r²SCAN overstated the largest splitting by 40% in the one metal that we set against photoemission (Yang et al., arXiv:2405.12575)."}, "notes": ["The remaining notes are on the crystal's structure and ground state.", "r²SCAN puts the magnetic metals Cr, Fe and Co too low in energy beside many of their compounds, so one that has been made can seem unstable, most of all where that element is among its competing phases.", "r²SCAN can give a metal moments that are too large, or that the real one lacks, and can choose the wrong order."], "structure": {"cell": {"a": 4.072, "c": 10.823}, "sites": [["Sr", "2c", "1/3", "2/3", 0.25], ["Co", "4f", "1/3", "2/3", 0.5177], ["Si", "2a", 0, 0, 0]], "relaxed_in": "r²SCAN", "starting_structure": "a calculated one from the Alexandria database"}, "values": {"is_altermagnet": true, "largest_spin_moment_within_a_sphere_μB": 1.72, "wave_type": "g", "mean_splitting_in_the_top_1_eV_of_filled_states_eV": 0.021, "mean_splitting_in_the_bottom_1_eV_of_empty_states_eV": 0.012, "largest_splitting_in_those_filled_states_eV": 0.175, "largest_spin_polarisation_of_a_current_percent": 0, "is_clearly_below_other_sorts_of_order": false, "best_other_order_less_best_altermagnet_meV_per_magnetic_atom": 3.4}, "ground_state": {"method": "r²SCAN", "program": "dft", "energy_above_hull_meV_per_atom": 32, "magnetic_order": "antiferromagnetic"}, "notes_on_the_results": {"notes": ["In the calculated order, spins are parallel out to 4.72 Å, and opposed in all of the Co–Co pairs at 5.03 Å and in all at 5.79 Å. The real crystal's pattern can be another.", "It is an altermagnet, of g-wave type. No translation or inversion takes one spin's atoms to the other's, but a sixfold screw rotation does. So the two spins' bands are split, with a sign that changes across four surfaces through Γ. Of the orders that were searched, the best that isn't an altermagnet lies 6.6 meV per Co higher. An order that alternates from cell to cell is no altermagnet. For each of the 3 distinct ways to double the cell, the one that is most like this order was also run, with no atom moved from this order's own relaxed structure. The lowest of those, which alternates across the (001) planes, lies within 4 meV per Co of it, which is too close to rank. The energy that is given for the best other order counts the lowest of the doubled cells too.", "The splittings leave out spin–orbit coupling, and are between each band and the same band of the other spin at its k-point. A mean splitting is over a mesh of 1,009 k-points that is skewed to keep off the planes where symmetry allows no splitting. The largest splitting found in the top 1 eV of the filled states is 0.17 eV, between −0.61 and −0.43 eV from the Fermi level, at a point near k = (0.4, 0.02, 0.3). Bands are paired in order of energy, which understates a splitting where they cross. By its symmetry, a current is unpolarised in every direction. Here k is in the reciprocal axes of the conventional cell."]}, "run_times": {"this_property": ["r²SCAN single point with band energies (8 atoms, 720 k-points, bands at 504 k-points, spin-polarised): 30 s on 16 vCPUs (AMD EPYC).", "r²SCAN single point (8 atoms, 400 k-points, spin-polarised): 27 s on 4 vCPUs (Intel Xeon).", "r²SCAN single point, 3 runs (16 atoms, 200 k-points, spin-polarised): 12 to 34 s each on 16 vCPUs, summing to 64 s.", "Together these used 27 vCPU-minutes."]}}